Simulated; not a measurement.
{"formula": "RuTe2", "space_group": "Pnnm", "property": "band gap's change with temperature", "method": {"name": "the non-adiabatic theory of Allen, Heine and Cardona, with r²SCAN's electrons and harmonic phonons from displaced atoms in a supercell, and a learned potential's thermal expansion", "program": "VASP 6.6.1, with our DFT code for the Born charges, the electronic permittivity and the expansion's effect on the gap; UPET 0.3.1 for the learned potentials; phonopy 4.13.0 to test the phonons; and our own scripts for the force constants, the longest polar waves, Fröhlich's estimate and the expansion", "known_error": "In our tests on tetrahedral group IV, III–V and II–VI semiconductors, 12 slopes near 300 K were typically 12% off measurement, mostly too gentle, and 15 zero-point shifts 40% off (most against the values in Miglio et al., arXiv:2011.12765), mostly too large in size, but other crystals may err far more: in LiH the method missed nearly all of the gap's measured fall from 0 to 300 K."}, "notes": ["Each shift, and each change of the cell, is from the static crystal, whose atoms are at rest. A band edge's shift is positive upward in energy. The edges' wave vectors are the ground state's, and a real or warm crystal may order its valleys otherwise. Excitons, spin–orbit coupling and the phonons' anharmonicity are left out.", "The thermal expansion is by the quasi-harmonic approximation to first order, in the learned potential PET-OMAD, on a structure that the potential relaxed and DFT didn't. Its strains are put on the cell that is given, and DFT gives their effect on the gap.", "Such potentials' expansions are typically 10 to 20% off measurement, and sometimes far more, and they often err on which axis expands more.", "The phonons were calculated in one supercell, of 48 atoms and with one wave vector for its electrons, and interpolated to a mesh of 16×12×20, with a correction for longer polar waves.", "With Te, spin–orbit coupling can change an edge and its shift.", "Fröhlich's binding, αħω, is what the field of the polar phonons alone would give a carrier at its band edge, and is only for comparison. Its mass is the square of the mean of √m over directions and over the edge's bands, a polar phonon's energy from the edge.", "A band edge's k is in the reciprocal vectors of the cell that is given.", "The gap at 300 K is the ground state's gap without spin–orbit coupling plus the shift, so it has that gap's error."], "caution": "The crystal's structure or ground state is in some doubt; see the notes after the results.", "values": {"slope_at_300_K_meV_per_K": -0.38, "zero_point_shift_meV": -55, "shift_at_300_K_meV": -134, "change_from_0_to_300_K_meV": -79, "band_gap_at_300_K_in_r²SCAN_eV": 0.39, "by_vibrations_at_a_fixed_lattice": {"slope_at_300_K_meV_per_K": -0.23, "zero_point_shift_meV": -41, "shift_at_300_K_meV": -88}, "by_thermal_expansion": {"slope_at_300_K_meV_per_K": -0.14, "zero_point_shift_meV": -14, "shift_at_300_K_meV": -46}, "valence_edge_at_a_fixed_lattice": {"at": "a point near k = (0.36, 0, 0)", "slope_at_300_K_meV_per_K": 0.13, "zero_point_shift_meV": 23, "shift_at_300_K_meV": 49}, "conduction_edge_at_a_fixed_lattice": {"at": "the zone-boundary point k = (0, 0.5, 0.5)", "slope_at_300_K_meV_per_K": -0.1, "zero_point_shift_meV": -18, "shift_at_300_K_meV": -39}, "frohlich_coupling": {"hole": 0.21, "electron": 0.3}, "frohlich_binding_meV": {"hole": 6, "electron": 9}, "frohlich_mass_m_e": {"hole": 0.42, "electron": 0.9}, "mean_electronic_permittivity": 17.7, "mean_static_permittivity": 24.1, "mean_polar_phonon_meV": 29, "mean_phonon_meV": 20, "rms_displacement_along_one_axis_pm": {"Ru": {"0 K": 3.1, "300 K": 5.7}, "Te": {"0 K": 3.1, "300 K": 6.2}}, "volume_change_in_a_learned_potential_percent": {"0 K": 0.44, "300 K": 1.21}, "axes_change_at_300_K_in_a_learned_potential_percent": {"a": 0.92, "b": 0.23, "c": 0.06}}, "measured": ["Measured on RuTe2 (phase not stated): band gap 0.25 eV.", "Measured on RuTe2 (phase not stated): band gap 0.25 eV (thermal gap)."], "structure": {"cell": {"a": 5.334, "b": 6.441, "c": 4.039}, "sites": [["Ru", "2a", 0, 0, 0], ["Te", "4g", 0.2196, 0.3671, 0]], "relaxed_in": "r²SCAN", "starting_structure": "a measured one from the Crystallography Open Database"}, "ground_state": {"method": "r²SCAN", "program": "our DFT code", "energy_above_hull_meV_per_atom": 0, "band_gap_eV": 0.52, "band_gap_with_spin_orbit_eV": 0.46, "magnetic_order": "none"}, "repeats": [{"of": "the gap with temperature", "report": ["The gap with temperature isn't repeated, since only one program here has this theory in r²SCAN."]}], "notes_on_the_results": {"notes": ["A second learned potential, PET-MAD, gives its own expansion, likewise of a structure that it relaxed, which moves the gap by −9 meV at 0 K and −25 meV at 300 K, with a slope of −0.075 meV/K.", "Halving that mesh moves the shifts at 0 and 300 K by 3 and 0 meV, and the slope by 0.02 meV/K.", "In VASP's runs for the vibrations, the gap between the wave vectors of the ground state's edges is 0.53 eV before any shift.", "The remaining notes are on the crystal's structure and ground state.", "Without spin–orbit coupling, a narrow gap in r²SCAN of a compound of Sb, Te, Hg or Tl can be too wide as well as too narrow."]}, "run_times": {"this_property": ["Our DFT code, r²SCAN single point, 8 runs (6 atoms): from 8 s to 9 s (both of those: 280 k-points) on 4 vCPUs (AMD EPYC), summing to 67 s.", "Our DFT code, r²SCAN DFPT permittivity and Born charges with their ground state (6 atoms, 160 k-points, further k-points of its own for the field's response): 44 s on 4 vCPUs (AMD EPYC 9R45).", "The learned potential PET-OMAD, relaxation, and quasi-harmonic phonons in supercells (6-atom unit cell): 2.2 min on 4 vCPUs (AMD EPYC).", "Our DFT code, r²SCAN single point with band energies, 8 runs (6 atoms, 160 k-points): from 7 s (bands at 1 k-point) to 11 s (bands at 61 k-points) on 4 vCPUs (AMD EPYC), summing to 79 s.", "The learned potential PET-MAD, relaxation, and quasi-harmonic phonons in supercells (6-atom unit cell): 95 s on 4 vCPUs (Intel Xeon)."]}}